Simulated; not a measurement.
{"formula": "EuNi2Si2", "space_group": "I4/mmm", "property": "Mössbauer parameters", "of": {"nucleus": "151Eu"}, "method": {"name": "r²SCAN", "program": "dft", "known_error": "In our tests its isomer shifts missed 26 measured ones by 1.3 mm/s on average, of a range of 14."}, "notes": ["The parameters are for atoms at rest. Velocities are for the γ ray of 21.54 keV. The coupling is eQVzz, for the ground level's tabulated quadrupole moment Q of +903 mb (Stone, IAEA, INDC(NDS)-0833, 2021).", "The isomer shift is against EuF₃, from the density at the nucleus by a straight line that is fitted to the measured shifts of 26 sites. It spreads the shifts of Eu(II) about half as widely again as they are measured. For Eu(III) it has held only in oxides and a fluoride. Beside Cl and Br, r²SCAN left that ion partly divalent, and its shift 4 mm/s too low. We haven't compared this nucleus's calculated couplings with measured ones.", "Spin–orbit coupling is left out, which can move the gradients at and beside Eu. In our tests it moved some heavy elements' by next to nothing, and Bi's in Bi₂Se₃ by over half.", "The gradients are those of the magnetic state, whose order, uneven filling of the orbitals or slight distortion can give a site a gradient or an asymmetry that the structure's symmetry forbids.", "In a metal, Eu that is really trivalent or of intermediate valence can come out too nearly divalent, with a shift that is several mm/s too low.", "The remaining notes are on the crystal's structure and ground state.", "r²SCAN puts Eu's filled 4f levels too high, which narrows the gap of a compound of divalent Eu or closes it, and its volume can be 5% too small. It also binds trivalent Eu too weakly, by about 0.6 eV for each Eu atom beyond its usual error, in our test against measurement.", "r²SCAN can choose the wrong magnetic order in a metal."], "structure": {"cell": {"a": 4.004, "c": 9.702}, "sites": [["Eu", "2a", 0, 0, 0], ["Ni", "4d", 0, 0.5, 0.25], ["Si", "4e", 0, 0, 0.3677]], "relaxed_in": "r²SCAN", "starting_structure": "a calculated one from the Materials Project"}, "values": {"sites": {"Eu": {"isomer_shift_mm_per_s": -5.6, "quadrupole_coupling_mm_per_s": -3.28, "Vzz_1e21_V_per_m2": -2.61, "asymmetry": 0.06, "Vzz_axis": "along c"}}}, "ground_state": {"method": "r²SCAN", "program": "dft", "energy_above_hull_meV_per_atom": 0, "magnetic_order": "antiferromagnetic"}, "notes_on_the_results": {"notes": ["No hyperfine field is given, since in our tests at Eu and Gd its contact part was 3 to 8 times the whole measured field."]}, "run_times": {"this_property": ["r²SCAN single point with electric field gradients, 2 runs (10 atoms, spin-polarised): 83 s (1,400 k-points) and 2.2 min (2,400 k-points) on 16 vCPUs (AMD EPYC)."]}}